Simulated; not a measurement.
{"formula": "K2Sc2PuS6", "space_group": "C2/m", "property": "band gap", "method": {"name": "HSE06, without phonons or spin–orbit coupling", "program": "dft", "known_error": "We have no test on such magnets, and in our tests on four magnetic dioxides of actinides HSE06 missed the measured gap by 0.3 eV on average."}, "notes": ["The least direct gap is taken within one spin.", "Spin–orbit coupling, which is left out, splits a partly filled f shell, and may change this gap markedly.", "Coordinates of k are in the reciprocal axes of the conventional cell.", "The remaining notes are on the crystal's structure and ground state.", "A partly filled 5f shell has several states in r²SCAN, and a calculation can end in one that is up to 0.1 eV per atom above the lowest, with another gap and another ranking of the magnetic orders.", "r²SCAN puts the filled 5f levels of plutonium too high and the empty ones too low, so the real gap may be much wider than r²SCAN's.", "r²SCAN+rVV10 can choose the wrong magnetic order, or give one to a crystal that really has none."], "caution": "The crystal's structure or ground state is in some doubt; see the notes after the results.", "structure": {"cell": {"a": 6.597, "b": 11.556, "c": 7.71, "beta": 106.75}, "sites": [["K", "4g", 0, 0.1657, 0], ["Sc", "4h", 0, 0.3331, 0.5], ["Pu", "2c", 0, 0, 0.5], ["S", "4i", 0.2778, 0, 0.3068], ["S", "8j", 0.2336, 0.1718, 0.6923]], "relaxed_in": "r²SCAN+rVV10", "starting_structure": "a calculated one from the Alexandria database"}, "values": {"band_gap_eV": 1.95, "gap_type": "indirect", "valence_top_at": "Γ", "conduction_bottom_at": "zone-boundary point k = (0, 1, 0)", "least_direct_gap_eV": 2.17, "least_direct_gap_at": "zone-boundary point k = (0, 0, 0.5)", "band_gap_with_spin_orbit_eV": null}, "ground_state": {"method": "r²SCAN+rVV10", "program": "dft", "energy_above_hull_meV_per_atom": 20, "band_gap_eV": 0.67, "band_gap_with_spin_orbit_eV": 0.59, "magnetic_order": "ferromagnetic", "kind_of_order_is_decided_in_this_method": false}, "notes_on_the_results": {"notes": ["Both edges belong to the majority spin.", "HSE06 with spin–orbit coupling isn't set up here for magnets. The change that the coupling makes in r²SCAN+rVV10 would leave a gap of 1.87 eV, but what it does to this partly filled shell there needn't hold in HSE06.", "The remaining notes are on the crystal's structure and ground state.", "The ground state's moments on plutonium are the spins alone, without the orbital moments that spin–orbit coupling brings. The real moments on plutonium, and their order, may be quite different, or they may vanish.", "The magnetic order is undecided, since the lowest states are too close to rank with confidence.", "The gap depends on the order: in r²SCAN+rVV10 and on the same k-points, another state, with opposed spins and no net moment, has a gap that is 0.16 eV wider.", "A distortion to a lower symmetry strains the crystal by up to 0.5% and shifts atoms by up to 0.01 Å, which is averaged out in the structure that is given."]}, "run_times": {"this_property": ["HSE06 single point with band energies, 2 runs (11 atoms, 36 k-points, bands at 7 k-points, spin-polarised): 9.8 to 12 min each on 16 vCPUs (Intel Xeon).", "PBEsol+U single point, 2 runs (11 atoms, 12 k-points, spin-polarised): 9 to 48 s each on 4 vCPUs (Intel Xeon).", "PBEsol+U search for the lowest filling of the orbitals (11 atoms, 12 k-points, spin-polarised, light settings): 90 s on 4 vCPUs (Intel Xeon).", "Together these used 6.1 vCPU-hours."]}}